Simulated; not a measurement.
{"formula": "Hf3Pd2Cu2As4", "space_group": "Pm", "property": "relaxed structure and formation energy", "method": {"name": "r²SCAN", "program": "dft", "known_error": "On compounds other than oxides and halides in our tests, it missed measured formation enthalpies by 0.06 eV per atom and volumes by 1.6% on average. Its competing phases and elements may have used any of our builds. Put on one zero, their energies agreed within 0.13 meV per atom in nine of ten, but about one magnetic run in fifty ended in another state."}, "notes": ["A learned potential took the relaxation's first steps, and DFT finished it. No distortion of lower symmetry was looked for, except any that an order of spins or orbitals brings, so the crystal may be unstable against one.", "The values with spin–orbit coupling rest on a further run, with no atom moved. All the others leave it out.", "The hull is built from a list of measured and predicted phases of these elements, in the same method. Most of those were relaxed by a learned potential and then loosely by DFT, which in a few left the potential's cell as it was.", "In our tests the cohesive energies of 22 transition metals missed by 0.4 eV per atom on average, and a compound carries its elements' errors in proportion.", "The states at the Fermi level are averaged over about 0.1 eV.", "A label such as Hf1 counts that element's sites, in the structure's order.", "Our list of phases has no other structure of this formula, so none was compared."], "structure": {"cell": {"a": 6.502, "b": 3.859, "c": 7.641, "beta": 91.14}, "sites": [["Hf", "1a", 0, 0, 0], ["Hf", "1a", 0.4988, 0, 0.1363], ["Hf", "1b", 0.5813, 0.5, 0.4879], ["Pd", "1a", 0.8912, 0, 0.3858], ["Pd", "1b", 0.1945, 0.5, 0.2542], ["Cu", "1a", 0.4112, 0, 0.7507], ["Cu", "1b", 0.6557, 0.5, 0.8613], ["As", "1a", 0.287, 0, 0.4542], ["As", "1a", 0.7955, 0, 0.6997], ["As", "1b", 0.2841, 0.5, 0.9219], ["As", "1b", 0.7908, 0.5, 0.17]], "relaxed_in": "r²SCAN", "before_relaxation": {"source": "a calculated one from the Open Quantum Materials Database", "space_group": "Pm", "cell": {"a": 6.524, "b": 3.882, "c": 7.68, "beta": 90.91}, "sites": [["Hf", "1a", 0, 0, 0], ["Hf", "1a", 0.4976, 0, 0.135], ["Hf", "1b", 0.5795, 0.5, 0.4883], ["Pd", "1a", 0.89, 0, 0.3852], ["Pd", "1b", 0.194, 0.5, 0.2542], ["Cu", "1a", 0.4098, 0, 0.7496], ["Cu", "1b", 0.6594, 0.5, 0.8618], ["As", "1a", 0.2854, 0, 0.4535], ["As", "1a", 0.7975, 0, 0.6995], ["As", "1b", 0.2836, 0.5, 0.921], ["As", "1b", 0.7898, 0.5, 0.1712]]}}, "values": {"formation_energy_eV_per_atom": -0.675, "energy_above_hull_meV_per_atom": 73, "cohesive_energy_eV_per_atom": 4.91, "band_gap_eV": 0.0, "states_at_fermi_level_per_eV_per_atom": 0.37, "unenhanced_sommerfeld_coefficient_mJ_per_K2_per_mol_of_atoms": 0.86, "density_g_per_cm3": 10.18, "volume_Å3_per_atom": 17.43, "magnetic_order": "none", "formation_energy_with_spin_orbit_eV_per_atom": -0.672, "band_gap_with_spin_orbit_eV": 0.0, "states_at_fermi_level_with_spin_orbit_per_eV_per_atom": 0.37, "dimensions_of_bonding": 3, "is_polar": true, "nearest_neighbours_Å": {"Cu–As": 2.39, "Pd–As": 2.49, "Hf–As": 2.63}, "neighbours": {"Hf1": "5 As (1 at 2.63, 2 at 2.71 and 2 at 2.74 Å), 3 Pd (2 at 3.00 and 1 at 3.05 Å), 3 Cu (2 at 3.12 and 1 at 3.31 Å) and 2 Hf at 3.39 and 3.44 Å", "Hf2": "5 As (2 at 2.72, 1 at 2.82 and 2 at 2.87 Å), 3 Pd (2 at 2.92 and 1 at 3.16 Å), 3 Cu (1 at 2.99 and 2 at 3.04 Å) and 4 Hf (2 at 3.34, 1 at 3.39 and 1 at 3.44 Å)", "Hf3": "5 As (2 at 2.73, 1 at 2.81 and 2 at 2.86 Å), 3 Cu (1 at 2.88 and 2 at 3.01 Å), 3 Pd (2 at 2.91 and 1 at 3.06 Å) and 2 Hf at 3.34 Å", "Pd1": "4 As (1 at 2.49, 2 at 2.61 and 1 at 2.62 Å), 4 Hf (2 at 2.91, 1 at 3.05 and 1 at 3.16 Å) and 2 Pd at 2.95 Å", "Pd2": "4 As (2 at 2.53, 1 at 2.62 and 1 at 2.69 Å), 5 Hf (2 at 2.92, 2 at 3.00 and 1 at 3.06 Å) and 2 Pd at 2.95 Å", "Cu1": "4 As (1 at 2.39, 2 at 2.48 and 1 at 2.54 Å), 2 Cu at 2.63 Å and 4 Hf (1 at 2.99, 2 at 3.01 and 1 at 3.31 Å) [CuAs₄ tetrahedron, angles 100 to 115°]", "Cu2": "4 As (3 at 2.47 and 1 at 2.50 Å), 2 Cu at 2.63 Å and 5 Hf (1 at 2.88, 2 at 3.04 and 2 at 3.12 Å) [CuAs₄ tetrahedron, angles 99 to 118°]", "As1": "1 Cu at 2.39 Å, 3 Pd (2 at 2.53 and 1 at 2.62 Å) and 3 Hf (2 at 2.73 and 1 at 2.82 Å)", "As2": "3 Cu (2 at 2.47 and 1 at 2.54 Å), 1 Pd at 2.49 Å and 3 Hf (1 at 2.63 and 2 at 2.86 Å)", "As3": "3 Cu (1 at 2.47 and 2 at 2.48 Å), 1 Pd at 2.62 Å and 4 Hf (2 at 2.74 and 2 at 2.87 Å)", "As4": "1 Cu at 2.50 Å, 3 Pd (2 at 2.61 and 1 at 2.69 Å) and 5 Hf (2 at 2.71, 2 at 2.72 and 1 at 2.81 Å)"}, "lowest_mixture_of_other_formulas": [{"formula": "Hf3Pd4As4", "space_group": "Pm", "share_of_atoms": 0.429, "formation_energy_eV_per_atom": -0.847, "structure_is_from": "OQMD"}, {"formula": "HfAs", "space_group": "P6_3/mmc", "share_of_atoms": 0.312, "formation_energy_eV_per_atom": -1.151, "structure_is_from": "the Materials Project"}, {"formula": "Cu", "share_of_atoms": 0.182}, {"formula": "PdAs2", "space_group": "Pa-3", "share_of_atoms": 0.078, "formation_energy_eV_per_atom": -0.345, "structure_is_from": "the Materials Project"}], "energy_above_that_mixture_meV_per_atom": 73}, "notes_on_the_results": {"notes": ["Through its 5 As, Hf1 shares edges with 4 Hf, 3 Pd and 3 Cu, and corners with 8 Hf (Hf–As–Hf 132 to 145°), 3 Pd and 5 Cu. Through its 5 As, Hf2 shares edges with 6 Hf, 3 Pd and 3 Cu, and corners with 4 Hf (Hf–As–Hf 132 to 145°), 5 Pd and 3 Cu. Through its 5 As, Hf3 shares edges with 4 Hf, 3 Pd and 3 Cu, and corners with 4 Hf (Hf–As–Hf 132 to 137°), 5 Pd and 3 Cu. Through its 4 As, Pd1 shares edges with 4 Hf and 2 Pd, and corners with 8 Hf, 2 Pd (Pd–As–Pd 95°) and 6 Cu. Through its 4 As, Pd2 shares edges with 5 Hf and 2 Pd, and corners with 5 Hf, 2 Pd (Pd–As–Pd 100°) and 6 Cu. Through its 4 As, Cu1 shares edges with 4 Hf and 2 Cu, and corners with 6 Hf, 6 Pd and 2 Cu (Cu–As–Cu 102°). Through its 4 As, Cu2 shares edges with 5 Hf and 2 Cu, and corners with 5 Hf, 6 Pd and 2 Cu (Cu–As–Cu 103°).", "The formation energy is relative to hcp Hf, fcc Pd (ferromagnetic in r²SCAN, unlike the real metal; the moments lower that metal by about 10 meV per Pd atom), fcc Cu and black As (not its usual form).", "No lower state came from starting with parallel or opposed spins."]}, "run_times": {"relaxation_and_ground_state": ["The learned potential PET-MAD, first guess at the structure, which DFT may not use (11 atoms): 11 s on 4 vCPUs (AMD EPYC).", "r²SCAN single point, 4 runs (11 atoms): from 30 s (192 k-points, light settings) to 42 s (54 k-points, spin-polarised) on 4 vCPUs (Intel Xeon), summing to 2.4 min.", "r²SCAN single point, 9 runs: from 12 s (11 atoms, 168 k-points, spin-polarised, light settings) to 2.1 min (22 atoms, 96 k-points, spin-polarised, light settings) on 16 vCPUs, summing to 6.2 min.", "r²SCAN relaxation (11 atoms, 200 k-points, 6 steps): 51 s on 16 vCPUs (Intel Xeon).", "r²SCAN single point with band energies (11 atoms, 240 k-points, bands at 335 k-points): 54 s on 16 vCPUs (Intel Xeon).", "r²SCAN single point with density of states (11 atoms, 96 k-points, 768-point k-mesh for the density of states): 22 s on 16 vCPUs (Intel Xeon).", "r²SCAN+SOC single point with density of states (11 atoms, 96 k-points, 768-point k-mesh for the density of states): 72 s on 16 vCPUs (AMD EPYC).", "Together these used 2.7 vCPU-hours."]}}